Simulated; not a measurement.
{"formula": "K3VCl7", "space_group": "Cm", "property": "band gap", "method": {"name": "HSE06, without phonons or spin–orbit coupling", "program": "dft", "known_error": "In our tests on 44 magnetic insulators of 3d metals, HSE06 missed the measured gap, mostly an edge of absorption, by 0.7 eV on average, and was usually too wide."}, "notes": ["The least direct gap is taken within one spin.", "HSE06 can hold up moments and open a false gap in a compound that is really a metal, as many with one d electron or a mixed valence are.", "Coordinates of k are in the reciprocal axes of the conventional cell.", "The remaining notes are on the crystal's structure and ground state.", "r²SCAN+U+rVV10 can choose the wrong magnetic order, or give one to a crystal that really has none.", "A U can give moments to a compound with one d electron that really has none, as it does the metal SrVO₃, and VO₂, whose ions really pair."], "caution": "The crystal's structure or ground state is in some doubt; see the notes after the results.", "values": {"band_gap_eV": 2.16, "gap_type": "indirect", "valence_top_at": "zone-boundary point k = (0, 1, 0)", "conduction_bottom_at": "zone-boundary point k = (0, 0, 0.5)", "least_direct_gap_eV": 2.23, "least_direct_gap_at": "Γ", "sizes_of_the_largest_moments_within_atomic_spheres_μB": {"V": 0.95}}, "structure": {"cell": {"a": 8.63, "b": 9.288, "c": 8.051, "beta": 107.75}, "sites": [["K", "2a", 0, 0, 0], ["K", "4b", 0.069, 0.2719, 0.551], ["V", "2a", 0.4853, 0, 0.0631], ["Cl", "2a", 0.3542, 0, 0.2871], ["Cl", "2a", 0.6128, 0, 0.8475], ["Cl", "2a", 0.8838, 0, 0.6013], ["Cl", "4b", 0.1545, 0.322, 0.2082], ["Cl", "4b", 0.3067, 0.1733, 0.9062]], "relaxed_in": "r²SCAN+U+rVV10 (U = 1 eV on V)", "starting_structure": "a calculated one from the Alexandria database"}, "ground_state": {"method": "r²SCAN+U+rVV10", "program": "dft", "energy_above_hull_meV_per_atom": 77, "band_gap_eV": 1.08, "magnetic_order": "ferromagnetic", "kind_of_order_is_decided_in_this_method": false}, "notes_on_the_results": {"notes": ["Both edges belong to the majority spin.", "The remaining notes are on the crystal's structure and ground state.", "The crystal's relaxation moved far from the starting structure.", "The magnetic order is undecided, since the lowest states are too close to rank with confidence."]}, "run_times": {"this_property": ["HSE06 single point with band energies (11 atoms, 30 k-points, bands at 5 k-points, spin-polarised): 83 s on 16 vCPUs (Intel Xeon)."]}}